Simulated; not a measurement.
{"formula": "Cr5RuRh6", "space_group": "Immm", "property": "electric field gradients and quadrupole couplings", "method": {"name": "r²SCAN", "program": "dft", "known_error": "In our tests on 74 crystals, none a known magnet or with a U, 83 quadrupole couplings lay typically 10% from the measured ones, but small ones can be far off, and in four salts with nearly degenerate d orbitals Fe's Mössbauer splittings were mostly 1.6 to 3 times too large."}, "notes": ["The gradients are for atoms at rest. Vzz is the tensor's principal value of largest size. A coupling is the size of eQVzz/h, for the isotope's tabulated quadrupole moment Q (Stone, IAEA, INDC(NDS)-0833, 2021). A site's number counts its element's sites in the structure's order.", "The gradients are those of the magnetic state, whose order, uneven filling of the orbitals or slight distortion can give a site a gradient or an asymmetry that the structure's symmetry forbids. Where it makes a site's atoms differ, the largest is given. An NQR line leaves out the hyperfine field of that order, which would split it.", "The remaining notes are on the crystal's structure and ground state.", "r²SCAN puts the magnetic metals Cr, Fe and Co too low in energy beside many of their compounds, so one that has been made can seem unstable, most of all where that element is among its competing phases.", "r²SCAN can give a metal moments that are too large, or that the real one lacks, and can choose the wrong order.", "r²SCAN's large moments on Cr made several metals' volumes over 5% too large in our tests."], "caution": "Some of these results are doubtful; see the notes after them.", "structure": {"cell": {"a": 3.816, "b": 7.455, "c": 11.449}, "sites": [["Cr", "2a", 0, 0, 0], ["Cr", "4i", 0, 0, 0.3377], ["Cr", "4j", 0.5, 0, 0.1673], ["Ru", "2d", 0.5, 0, 0.5], ["Rh", "4h", 0, 0.2522, 0.5], ["Rh", "8l", 0, 0.2488, 0.1668]], "relaxed_in": "r²SCAN", "starting_structure": "a calculated one from the Alexandria database"}, "values": {"sites": {"Cr1": {"Vzz_1e21_V_per_m2": -0.45, "asymmetry": 0.65, "Vzz_axis": "along b", "isotope": "53Cr", "quadrupole_coupling_size_MHz": 1.62, "highest_NQR_line_MHz": 0.864}, "Cr2": {"Vzz_1e21_V_per_m2": -0.82, "asymmetry": 0.17, "Vzz_axis": "along b", "isotope": "53Cr", "quadrupole_coupling_size_MHz": 2.97, "highest_NQR_line_MHz": 1.49}, "Cr3": {"Vzz_1e21_V_per_m2": -0.73, "asymmetry": 0.5, "Vzz_axis": "along b", "isotope": "53Cr", "quadrupole_coupling_size_MHz": 2.65, "highest_NQR_line_MHz": 1.38}, "Ru": {"Vzz_1e21_V_per_m2": -1.91, "asymmetry": 0.11, "isotope": "101Ru", "quadrupole_coupling_size_MHz": 21.3, "highest_NQR_line_MHz": 6.36}, "Rh1": {"Vzz_1e21_V_per_m2": 1.97, "asymmetry": 0.22}, "Rh2": {"Vzz_1e21_V_per_m2": 1.77, "asymmetry": 0.31}}}, "ground_state": {"method": "r²SCAN", "program": "dft", "energy_above_hull_meV_per_atom": 10, "magnetic_order": "antiferromagnetic"}, "notes_on_the_results": {"notes": ["At Cr1, a coarser mesh of k-points changes the gradient by 8%.", "By Löwdin's projections, Cr1's d orbitals hold 4.95 electrons, and dxy + dx²−y² − (dxz + dyz)/2 − dz² is +0.05, with z along the axis of Vzz; Cr2's d orbitals hold 4.95 electrons, and dxy + dx²−y² − (dxz + dyz)/2 − dz² is +0.01, with z along the axis of Vzz; Cr3's d orbitals hold 4.94 electrons, and dxy + dx²−y² − (dxz + dyz)/2 − dz² is +0.04, with z along the axis of Vzz. These counts move charge from anions to cations, so they compare only between sites with like neighbours, and to about 0.03 electron. A positive imbalance makes Vzz more positive, but uneven p orbitals, which aren't counted, often outweigh it.", "At Ru, Rh1 and Rh2, a coarser mesh of k-points may change the gradient by up to a quarter, or by 0.04 × 10²¹ V/m² where it is small.", "The remaining notes are on the crystal's structure and ground state.", "The ground state leaves out spin–orbit coupling, which is strong on Ru, and can change or remove the moments, and with them the order and any gap."]}, "run_times": {"this_property": ["r²SCAN single point with electric field gradients, 2 runs (24 atoms, spin-polarised): 58 s (270 k-points) and 98 s (576 k-points) on 16 vCPUs (AMD EPYC).", "r²SCAN single point (24 atoms, 270 k-points, spin-polarised): 80 s on 16 vCPUs (AMD EPYC).", "Together these used 63 vCPU-minutes."]}}